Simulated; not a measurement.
{"formula": "MnRh4In3", "space_group": "P4/mmm", "property": "electric field gradients and quadrupole couplings", "method": {"name": "r²SCAN", "program": "dft", "known_error": "In our tests on 74 crystals, none a known magnet or with a U, 83 quadrupole couplings lay typically 10% from the measured ones, but small ones can be far off, and in four salts with nearly degenerate d orbitals Fe's Mössbauer splittings were mostly 1.6 to 3 times too large."}, "notes": ["The gradients are for atoms at rest. Vzz is the tensor's principal value of largest size. A coupling is the size of eQVzz/h, for the isotope's tabulated quadrupole moment Q (Stone, IAEA, INDC(NDS)-0833, 2021). A site's number counts its element's sites in the structure's order.", "Spin–orbit coupling is left out, which can move the gradients at and beside In. In our tests it moved some heavy elements' by next to nothing, and Bi's in Bi₂Se₃ by over half.", "The gradients are those of the magnetic state, whose order, uneven filling of the orbitals or slight distortion can give a site a gradient or an asymmetry that the structure's symmetry forbids. Where it makes a site's atoms differ, the largest is given. An NQR line leaves out the hyperfine field of that order, which would split it.", "The remaining notes are on the crystal's structure and ground state.", "r²SCAN can give a metal moments that are too large, or that the real one lacks, and can choose the wrong order."], "caution": "Some of these results are doubtful; see the notes after them.", "values": {"sites": {"Mn": {"Vzz_1e21_V_per_m2": -0.24, "asymmetry": 0.0, "isotope": "55Mn", "quadrupole_coupling_size_MHz": 1.91, "highest_NQR_line_MHz": 0.572}, "Rh": {"Vzz_1e21_V_per_m2": -0.68, "asymmetry": 0.63}, "In1": {"Vzz_1e21_V_per_m2": -2.93, "asymmetry": 0.0, "Vzz_axis": "along c", "isotope": "115In", "quadrupole_coupling_size_MHz": 54.8, "highest_NQR_line_MHz": 9.13}, "In2": {"Vzz_1e21_V_per_m2": 2.88, "asymmetry": 0.0, "Vzz_axis": "along c", "isotope": "115In", "quadrupole_coupling_size_MHz": 53.8, "highest_NQR_line_MHz": 8.97}, "In3": {"Vzz_1e21_V_per_m2": 0.35, "asymmetry": 0.0, "Vzz_axis": "along c", "isotope": "115In", "quadrupole_coupling_size_MHz": 6.6, "highest_NQR_line_MHz": 1.1}}}, "structure": {"cell": {"a": 4.474, "c": 6.338}, "sites": [["Mn", "1a", 0, 0, 0], ["Rh", "4i", 0, 0.5, 0.2471], ["In", "1b", 0, 0, 0.5], ["In", "1c", 0.5, 0.5, 0], ["In", "1d", 0.5, 0.5, 0.5]], "relaxed_in": "r²SCAN", "starting_structure": "a calculated one from the Alexandria database"}, "ground_state": {"method": "r²SCAN", "program": "dft", "energy_above_hull_meV_per_atom": 0, "magnetic_order": "ferromagnetic"}, "notes_on_the_results": {"notes": ["By Löwdin's projections, In1's p orbital along the axis of Vzz holds 0.82 electrons, and the two across it 0.69 each on average; In2's p orbital along the axis of Vzz holds 0.68 electrons, and the two across it 0.80 each on average; In3's p orbital along the axis of Vzz holds 0.71 electrons, and the two across it 0.71 each on average. These counts move charge from anions to cations, so they compare only between sites with like neighbours, and to about 0.03 electron. In our tests an imbalance of under 0.2 electron followed the gradient poorly.", "At Mn and Rh, a coarser mesh of k-points may change the gradient by up to a quarter, or by 0.04 × 10²¹ V/m² where it is small."]}, "run_times": {"this_property": ["r²SCAN single point with electric field gradients, 2 runs (8 atoms, spin-polarised): 34 s (1,372 k-points) and 55 s (2,916 k-points) on 16 vCPUs (AMD EPYC).", "r²SCAN single point (8 atoms, 784 k-points, spin-polarised): 82 s on 4 vCPUs (AMD EPYC).", "Together these used 29 vCPU-minutes."]}}